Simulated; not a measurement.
{"formula": "WCoB", "space_group": "Pnma", "property": "Bader charges", "method": {"name": "r²SCAN, with Bader's analysis of the density", "program": "our DFT code", "known_error": "In our tests on over 100 crystals, our DFT code's and VASP's mean charges of an element differed by 0.01 e in the median, and by about 0.3 e at most, in perchlorates, where our DFT code's match a calculation with all the electrons."}, "notes": ["A Bader charge is not an oxidation state: in a salt it's usually smaller, and in an alloy it also counts how the atoms share the space.", "Our own script averages the atoms' charges, and gives any maximum of the density on a bond between two like atoms of a non-metal or metalloid to those atoms.", "Electrons between the atoms, as in an electride, count as an atom's unless the density has a maximum there.", "The values leave out spin–orbit coupling."], "structure": {"cell": {"a": 5.696, "b": 3.232, "c": 6.572}, "sites": [["W", "4c", 0.027, 0.25, 0.1748], ["Co", "4c", 0.1425, 0.25, 0.5583], ["B", "4c", 0.2707, 0.25, 0.8748]], "relaxed_in": "r²SCAN", "starting_structure": "a measured one from the Crystallography Open Database"}, "values": {"mean_charges_e": {"W": 1.0, "Co": -0.18, "B": -0.82}, "mean_basin_volumes_Å3": {"W": 12.5, "Co": 9.6, "B": 8.2}}, "ground_state": {"method": "r²SCAN", "program": "our DFT code", "energy_above_hull_meV_per_atom": 0, "magnetic_order": "none"}, "run_times": {"this_property": ["Our DFT code, r²SCAN single point with Bader charges (12 atoms, 720 k-points): 35 s on 4 vCPUs (AMD EPYC)."]}}